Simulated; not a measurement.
{"formula": "Sr2Cu2Cl7", "space_group": "C2/m", "property": "band gap", "method": {"name": "HSE06, without phonons or spin–orbit coupling", "program": "dft", "known_error": "In our tests on 44 magnetic insulators of 3d metals, HSE06 missed the measured gap, mostly an edge of absorption, by 0.7 eV on average, and was usually too wide."}, "notes": ["Coordinates of k are in the reciprocal axes of the conventional cell.", "The remaining notes are on the crystal's structure and ground state.", "r²SCAN binds monovalent Cu in halides too weakly against divalent Cu and the metal, by 0.3 to 0.5 eV for each Cu atom in our tests against measurement. So it makes the real CuCl, CuBr and CuI unstable, and halides with less Cu too stable.", "r²SCAN+rVV10 can choose the wrong magnetic order, or give one to a crystal that really has none."], "caution": "The crystal's structure or ground state is in some doubt; see the notes after the results.", "structure": {"cell": {"a": 8.964, "b": 11.209, "c": 6.339, "beta": 98.04}, "sites": [["Sr", "4g", 0, 0.2951, 0], ["Cu", "4i", 0.2382, 0, 0.4266], ["Cl", "2c", 0, 0, 0.5], ["Cl", "4i", 0.3935, 0, 0.7447], ["Cl", "8j", 0.2513, 0.1746, 0.2447]], "relaxed_in": "r²SCAN+rVV10", "starting_structure": "a calculated one from the Alexandria database"}, "values": {"band_gap_eV": 1.13, "gap_type": "direct", "valence_top_at": "zone-boundary point k = (0, 0, 0.5)", "conduction_bottom_at": "zone-boundary point k = (0, 0, 0.5)", "least_direct_gap_eV": 1.13, "sizes_of_the_largest_moments_within_atomic_spheres_μB": {"Cu": 0.36, "Cl": 0.11}}, "ground_state": {"method": "r²SCAN+rVV10", "program": "dft", "energy_above_hull_meV_per_atom": 105, "band_gap_eV": 0.32, "magnetic_order": "ferromagnetic", "kind_of_order_is_decided_in_this_method": false}, "notes_on_the_results": {"notes": ["Both edges belong to the minority spin.", "The remaining notes are on the crystal's structure and ground state.", "The magnetic order is undecided, since the lowest states are too close to rank with confidence.", "The gap depends on the order: in r²SCAN+rVV10 and on the same k-points, another state, with opposed spins and no net moment, has a gap that is 0.15 eV wider."]}, "run_times": {"this_property": ["HSE06 single point with band energies (11 atoms, 24 k-points, bands at 7 k-points, spin-polarised): 54 s on 16 vCPUs (Intel Xeon)."]}}